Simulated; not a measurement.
{"formula": "BaPbF6", "space_group": "R-3", "property": "point defect", "of": {"defect": "interstitial Ba"}, "method": {"name": "r²SCAN supercell at one k-point, searched from several starting structures in PBEsol, corrected for its size, and set against HSE06's band edges", "program": "VASP 6.6.1, with our DFT code for the band edges and the permittivity, and pydefect 0.10.1 for the correction"}, "notes": ["Charges from +2 to 0 were calculated, in a supercell of 64 atoms whose images lie 10.0 Å apart. There, at one mean-value k-point, away from Γ, VASP relaxed six defect structures with PBEsol, and then, with r²SCAN, the best at each charge that the defect held. A relaxation stops, often at its first step in the second functional, once it is predicted to gain under 4 meV more in the first or 8 meV in the second, and that gain is counted. One that runs out of steps may have up to 50 meV left. The size correction (after Kumagai and Oba) uses a static permittivity of 9.2 to 9.9 by axis.", "Only its likeliest places were calculated, so a lower one may have been missed. Only the nearest neighbours are listed, so longer bonds may be left out.", "The remaining notes are on the crystal's structure and ground state.", "The gap of a halide in r²SCAN is typically 25 to 35% too narrow, by our tests."], "caution": "Some of these results are doubtful; see the notes after them.", "values": {"stable_charges": null, "transition_levels": null, "formation_energy_with_fermi_level_at_valence_band_top_eV": null, "formation_energy_with_fermi_level_in_mid_gap_eV": null}, "structure": {"cell": {"a": 7.449, "c": 7.517}, "sites": [["Ba", "3a", 0, 0, 0], ["Pb", "3b", 0, 0, 0.5], ["F", "18f", 0.059, 0.2379, 0.6768]], "relaxed_in": "r²SCAN", "starting_structure": "a calculated one from the Materials Cloud three-dimensional crystals database, as copied in the data set Massive Atomic Diversity"}, "ground_state": {"method": "r²SCAN", "program": "our DFT code", "energy_above_hull_meV_per_atom": 0, "magnetic_order": "none"}, "notes_on_the_results": {"notes": ["The band edges are HSE06's, by our DFT code, 5.4 eV apart. Aligned by the mean electrostatic potential, HSE06's valence-band top lies 0.98 eV below r²SCAN's, and its conduction-band bottom 0.37 eV above r²SCAN's, whose gap is 4.01 eV with the supercell's settings. These values leave out spin–orbit coupling, which widens the ground state's gap by 0.02 eV. Unless it is said below, a deep level stays put while those edges move, so its depth changes by that edge's shift.", "The defect's levels aren't settled, since at a charge of +2, +1 and 0 the whole cell rearranged. Started from the same rearrangement, the perfect supercell gains nothing that matters in PBEsol, so the rearrangement is the defect's own, and reaches too far for this cell.", "The study goes on without counting those runs of the defect, so none of the numbers below is settled. That leaves no calculated state at a charge of +1 and 0, though one there may be stable. It may lie far lower, so any formation energy below may be far too high, and any charge beyond those that were calculated is a guess. As the Fermi level rises through the gap, the defect's charge goes from +2 to +1, then 0. (+2/+1) isn't settled: at a charge of +1, a state that holds its electron may be missing. (+1/0) isn't settled: at a charge of +1, a state that holds its electron may be missing. It isn't known whether the defect can turn negative.", "At a charge of +2, it has 7 F at 2.45 to 2.63 Å, and 3 F atoms have moved 0.8 to 1.1 Å off their sites.", "Formation energy, not settled: 4.23 eV with the Fermi level in mid-gap (−1.13 eV at the valence-band top and 9.22 eV or less at the conduction-band bottom), under the conditions of growth that favour the defect most, with a chemical potential, counted from the element at 0 K, of −9.97 eV for Ba, in equilibrium with solid Ba₂PbF₈ (structure by analogy) and solid Pb₃F₈ (structure by analogy). Under the conditions that favour it least, it costs 1.22 eV more. Where the energy is below zero, the defect would form until it had moved the Fermi level.", "At a charge of +2, +1 and 0 at least one starting structure didn't settle, or rearranged the whole cell, and is left out. Not every starting structure settled in the search for a distortion that traps an electron at a charge of +2, so a lower state at a charge of +1 may have been missed.", "These further numbers aren't settled. States at a charge of +2, +1 and 0 aren't counted, since the whole cell rearranged. If they are counted, then by r²SCAN's own states, at +2, +1 and 0, the metastable (+1/0) lies 1.98 eV below the conduction-band bottom, (+2/0) lies 1.92 eV below the conduction-band bottom, the metastable (+2/+1) lies 1.86 eV below the conduction-band bottom and the uncounted state at a charge of +1 misses being stable by 0.06 eV. The formation energy in mid-gap is then 3.95 eV, under the conditions of growth that favour the defect most. At a charge of +1 the search for a trapped electron found one that is bound by 2.88 eV, but without the electron that structure relaxes in PBEsol to 0.21 eV below the counted one at +2. The distortion that traps the electron costs 1.19 eV, so that its light would peak at 1.29 eV."], "on_the_method": {"known_error": "This sort of defect wasn't checked systematically, but donors' levels deeper than 0.1 eV were 0.4 eV from measured ones on average, and anion vacancies' 0.6 eV; formation energies were 0.5 eV off for Schottky and Frenkel pairs, nearly all in halides, and a like calculation of neutral oxygen vacancies was 0.8 eV off."}}, "run_times": {"this_property": ["Our DFT code, r²SCAN single point (8 atoms, 81 k-points): 6 s on 4 vCPUs (AMD EPYC).", "Our DFT code, HSE06 single point with band energies (8 atoms, 54 k-points, bands at 2 k-points): 19 s on 16 vCPUs (AMD EPYC).", "Our DFT code, r²SCAN single point with band energies (8 atoms, 160 k-points, bands at 4 k-points): 8 s on 4 vCPUs (AMD EPYC).", "Our DFT code, r²SCAN DFPT Γ-point phonons, permittivity and Born charges with their ground state (8 atoms, 81 k-points, further k-points of its own for the field's response): 16 s on 16 vCPUs (AMD EPYC).", "pydefect, finite-size charge corrections, 15 runs: 2 to 4 s each on 4 vCPUs, summing to 38 s.", "Its runs, timed or not, include those on the perfect crystal, and any on an element, but not those behind its hull of competing phases."]}}